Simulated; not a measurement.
{"formula": "TiAuGa2", "space_group": "P4/mmm", "property": "orbital make-up of the electronic states", "method": {"name": "r²SCAN, with Löwdin's projections of the states", "program": "our DFT code", "known_error": "In our tests on 61 crystals, our DFT code and VASP agreed within 0.05 eV on a centre and 1 point on a share nine times in ten, but another choice of orbitals often changes a share by 10 to 60% of itself, and typically moves a centre by 0.1 eV, or by 0.3 for an early metal's d and 0.7 for a metal's p."}, "notes": ["Our DFT code projects the states on free atoms' orbitals, made orthogonal by Löwdin's method, and our own script averages over energy, so counts and shares are approximate.", "A shell's centre is the mean energy of the middle 80% of its filled states, over all its element's atoms, and its marks are the means around their 10% and 90% points. Its count includes its share of the bonds, so a formally empty shell has one too.", "Energies are from the Fermi level, and states are counted down to −12 eV, or −17 for Ti 3d, Ga 4s and Ga 4p. A shell may have gaps between its marks, so its centre is a mean and needn't be a level. Weight in a distant band can pull a mark far out, and the centre too.", "Densities of states are of both spins, and are converged to about 5%, except beside narrow peaks and in dips. Those at the Fermi level are averaged over about 0.1 eV, so beside a steep edge they take in its tail.", "The rest of the states lies in shells that aren't named, such as most elements' outer s, or in no orbital, as between the atoms. Most metals' empty p shells aren't projected on, so their neighbours' counts and shares take in part of that weight.", "These states are calculated without spin–orbit coupling, which would split Au 5d."], "values": {"filled_shells": {"Ti 3d": {"electrons_per_atom": 3.0, "centre_eV": -1.72, "lower_mark_eV": -5.8, "upper_mark_eV": -0.2}, "Au 5d": {"electrons_per_atom": 9.5, "centre_eV": -5.41, "lower_mark_eV": -6.7, "upper_mark_eV": -3.3}, "Ga 4s": {"electrons_per_atom": 1.2, "centre_eV": -6.78, "lower_mark_eV": -10.0, "upper_mark_eV": -2.0}, "Ga 4p": {"electrons_per_atom": 2.3, "centre_eV": -4.02, "lower_mark_eV": -8.5, "upper_mark_eV": -0.9}}, "states_at_the_fermi_level_per_eV_per_atom": 0.46, "mean_states_per_eV_per_atom_in_ranges_from_the_fermi_level": {"−1.5 to 0 eV": 0.54, "−0.3 to 0 eV": 0.52, "0 to 0.3 eV": 0.38, "0 to 1.5 eV": 0.6}, "shares_at_the_fermi_level_percent": {"Ti 3d": 67, "Ga 4p": 17, "Au 5d": 8, "Ga 4s": 3, "the rest": 5}, "states_at_the_fermi_level_per_eV_per_atom_of_its_element": {"Ti 3d": 1.22, "Au 5d": 0.15, "Ga 4s": 0.028, "Ga 4p": 0.16}}, "structure": {"cell": {"a": 4.067, "c": 3.842}, "sites": [["Ti", "1a", 0, 0, 0], ["Au", "1c", 0.5, 0.5, 0], ["Ga", "2e", 0, 0.5, 0.5]], "relaxed_in": "r²SCAN", "starting_structure": "a calculated one from the Open Quantum Materials Database"}, "ground_state": {"method": "r²SCAN", "program": "our DFT code", "energy_above_hull_meV_per_atom": 0, "magnetic_order": "none"}, "notes_on_the_results": {"notes": ["Within 1.5 eV of the Fermi level the density of states, per eV and atom and averaged over about 0.1 eV, is highest (1.09) at +1.20 eV. Within 1.5 eV of the Fermi level it is lowest (0.30) at +0.80 eV."]}, "run_times": {"this_property": ["Our DFT code, r²SCAN single point with density of states (4 atoms, 9×9×9 k-mesh, 4,352-point k-mesh for the density of states): 18 s on 4 vCPUs (AMD EPYC)."]}}